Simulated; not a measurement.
{"formula": "Ca3Cu4Sb4", "space_group": "P-3m1", "property": "plasma frequency and Fermi velocity", "method": {"name": "r²SCAN", "program": "The DFT code and BoltzTraP2 26.3.1", "known_error": "In our tests on 28 metals, its plasma frequencies missed the measured ones by 13% in the median and were mostly too high, most of all in the magnets Fe and FeSn, at 1.7 and 2.6 times the measured."}, "notes": ["BoltzTraP2 interpolated the bands from 706 irreducible k-points. The sums over the Fermi surface are at 300 K, without spin–orbit coupling. The plasma frequency is Drude's, unscreened. All electrons are taken to have one mean free path λ, which isn't calculated. Correlations that make electrons heavier are left out."], "values": {"plasma_frequency_eV": 3.13, "rms_fermi_velocity_1e5_m_per_s": 5.41, "resistivity_times_mean_free_path_1e-16_ohm_m2": 28.7, "lowest_plasma_frequency_eV": 1.01, "highest_plasma_frequency_eV": 3.77, "resistivity_times_mean_free_path_along_best_axis_1e-16_ohm_m2": 20.0, "resistivity_times_mean_free_path_along_worst_axis_1e-16_ohm_m2": 225}, "structure": {"cell": {"a": 4.395, "c": 15.3}, "sites": [["Ca", "1a", 0, 0, 0], ["Ca", "2c", 0, 0, 0.2739], ["Cu", "2d", "1/3", "2/3", 0.1455], ["Cu", "2d", "1/3", "2/3", 0.5723], ["Sb", "2d", "1/3", "2/3", 0.4003], ["Sb", "2d", "1/3", "2/3", 0.8648]], "relaxed_in": "r²SCAN", "starting_structure": "a calculated one from the Open Quantum Materials Database"}, "ground_state": {"method": "r²SCAN", "program": "dft", "energy_above_hull_meV_per_atom": 50, "magnetic_order": "none"}, "notes_on_the_results": {"notes": ["The plasma frequency is 3.77 eV in the ab plane and 1.01 along c, with a root mean square of 3.13. On their own k-mesh, these sums have 0.30 states per eV and atom at the Fermi level.", "The resistivity times λ is 20.0 × 10⁻¹⁶ Ω m² in the ab plane and 225 along c, with a harmonic mean of 28.7."]}, "run_times": {"this_property": ["r²SCAN single point with band energies (11 atoms, 225 k-points, bands at 38 k-points): 22 s on 4 vCPUs (AMD EPYC).", "r²SCAN single point with band energies, 6 runs (11 atoms, 225 k-points): from 12 s (bands at 101 k-points) to 40 s (bands at 706 k-points) on 16 vCPUs (AMD EPYC), summing to 2.8 min.", "BoltzTraP2, band interpolation and Boltzmann transport, 4 runs (11 atoms, 9 bands): from 4 s (101 irreducible k-points) to 7 s (706 irreducible k-points) on 4 vCPUs (AMD EPYC), summing to 21 s.", "Together these used 47 vCPU-minutes."]}}